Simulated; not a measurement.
{"subject": "Diffusion of one Ru adatom on Mo(110) with Bi in a quarter of its top layer", "series": ["Adatoms on Mo(110) with Bi in a quarter of its top layer, in which the adatom changes", "Ru adatoms on Mo(110), with a solute in a quarter of its top layer, in which the solute changes"], "substrate": "The cell has Bi₄Mo₆₀ and one adatom, in 10.89 × 10.89 Å at 109°, and is 22.2 Å high. It was cut from the bcc crystal (a = 3.143 Å in r²SCAN+rVV10), with close-packed rows along x, and its lowest 32 atoms are held. The added element's arrangement is a chosen model, p(2×2), and wasn't compared with others, such as mixed, clustered or misfitted ones. The clean slab was relaxed in each semilocal method, also from one random shake, which found nothing lower by over 0.02 eV. No other reconstruction was tried, whatever the real face does.", "method": {"r²SCAN+rVV10": "Plane-wave PAW in the DFT code, with a cutoff of 450 eV (the middle of a smooth one), 3 × 3 k-points centred on Γ, Gaussian smearing of 0.15 eV extrapolated to zero, and a dipole correction. Spin is collinear, with a free moment. Each site and saddle is converged to 0.03 eV/Å on DFT's own forces, and each saddle's DFT curvature along its path is negative or nearly zero, unless a doubt says otherwise. Forces had an SCF tolerance of 1e-6 eV an atom, which is looser than the default. Each energy had the default, and the program's search for lower electronic states.", "PBEsol": "Converged in the same way at its own lattice constant (-0.4%), with a cutoff of 420 eV. Its points began at r²SCAN+rVV10's, and it had no search of its own for other sites or paths.", "RPBE": "Converged in the same way at its own lattice constant (+1.0%), with a cutoff of 420 eV. Its points began at r²SCAN+rVV10's, and it had no search of its own for other sites or paths.", "search": "The learned potential PET-MAD-S v1.6.0, corrected to this case's 64 r²SCAN+rVV10 points, proposed the structures. From 14 unlike places it found 3 sites and traced 10 paths between sites, and 5 exchanges with one surface atom, of which DFT followed the lowest if it came within about 0.6 eV of the hops. Every energy here is DFT's, but which sites a saddle joins, and the stability of each point in other directions, rest on that corrected potential.", "left_out": "The energies have no zero-point or thermal part, and no spin–orbit coupling. The cell is neutral, and the surface has no defects but those named."}, "known_errors": ["No measurement on a strained, capped, alloyed or partly covered metal was compared. Against 87 measured barriers on flat faces, mostly of metals, r²SCAN+rVV10's median error is 26% (0.08 eV), more often too high than too low, which misses our mark of 20%. Between cases that share an adatom or a substrate and differ by over 0.1 eV, it has the right order in 169 of 186 pairs, with a mean error of 47% of the mean difference. The measurements have errors too, and those of different laboratories sometimes differ severalfold. On the 67 that all three have, the median errors are 25% in r²SCAN+rVV10, 26% in PBEsol and 19% in RPBE.", "Against 26 measured adsorption energies of metal atoms, nearly all on metals, r²SCAN+rVV10's median error is 26% (0.53 eV; always guessing the measured median gives 15%), and it binds too strongly in 21. That misses our mark of 10%.", "A harder search from other starts, begun on another potential, was made for 24 random cases of this sort. It changed none of 31 barriers by over 0.03 eV, and 2 more had a value in only one of the searches. Rearranged structures are only met by chance, and it met one over 0.1 eV below the usual search's lowest in 1 of those cases. In one its lowest site was 1.6 eV (20%) higher.", "In 15 random cases on flat metals, two more layers with a finer k-mesh and more vacuum changed barriers by a mean of 0.01 eV (2% of their mean size) and at most 0.03 eV, and adsorption energies by a mean of 0.04 eV (1% or less of their mean size) and at most 0.14 eV. In 1 case the larger cell gave no barrier. In one more the two cells' lowest sites were unlike structures, 2.8 eV apart.", "In 11 random cases on flat metals, a wider cell changed barriers by a mean of 0.01 eV (3% of their mean size) and at most 0.07 eV, and adsorption energies by a mean of 0.04 eV (1% of their mean size) and at most 0.11 eV. In one more the two cells' lowest sites were unlike structures, 1.1 eV apart."], "meanings": "An adsorption energy is from the clean slab and the free atom, and is negative where the atom binds. A barrier for hopping is the highest saddle on the lowest route that was found from the adatom's lowest site to a copy of it, less that site's energy. A structure counts as rearranged, and not as a site, if an atom of the slab has left its place, or if the adatom lies over 2 Å below where it would touch the slab from above (by covalent radii). In an exchange the adatom takes a surface atom's place, and that atom becomes the adatom. Its barrier also counts from the lowest site.", "doubts": ["Some of these results are doubtful; see the notes after them."], "energies_eV": {"barrier for hopping, in the easiest direction": {"r²SCAN+rVV10": 1.308, "PBEsol": 1.287, "RPBE": 1.162}, "barrier for exchange with a surface atom": {"r²SCAN+rVV10": 0.184, "PBEsol": 0.184, "RPBE": 0.174}, "adsorption energy": {"r²SCAN+rVV10": -5.182, "PBEsol": -6.105, "RPBE": -4.721}, "energy after an exchange, from the adatom's lowest site": {"r²SCAN+rVV10": -1.912}, "adsorption energy in the rearranged structure": {"r²SCAN+rVV10": -7.094}}, "agreement_between_methods": ["The barrier for hopping spans 0.146 eV among these 3 methods, or 12% of their mean size.", "The adsorption energy spans 1.384 eV among these 3 methods, or 26% of their mean size.", "Of the easiest hop and exchange, exchange is lower in r²SCAN+rVV10, PBEsol and RPBE.", "They agree on the sign of each energy that more than one of them gives."], "routes_in_r²SCAN+rVV10": {"barrier for hopping, in the easiest direction": "Routes of this height span the whole plane. On the corrected potential one of them has 3 moves, of 3.2, 0.1 and 2.1 Å, and advances by (-1.8, 5.1) Å. A move of under 0.3 Å is the surface's own rearrangement, such as a dimer's flip.", "barrier for exchange with a surface atom": "On the corrected potential the Bi atom that is pushed out ends 3.0 Å from where the adatom was."}, "sites_and_saddles_in_r²SCAN+rVV10": {"lowest site": {"nearest_neighbours_A": "1 Mo at 2.37, 2 Mo at 2.49, 1 Bi at 2.69", "height_over_the_clean_slab's_outermost_atom_A": 0.65, "most_displaced_atom_of_the_slab": "Bi, by 1.19 Å, with its neighbours 1 Ru at 2.69, 1 Mo at 2.88, 2 Mo at 2.89, 2 Mo at 3.31 Å", "adatom's_Bader_charge_e": -0.61, "adatom's_Hirshfeld_moment_muB": 0.0, "change_in_the_work_function_eV": -0.04, "atoms_around_the_adatom_A": "Ru 0.00 0.00 0.00; Mo -0.99 -1.40 -1.63; Mo 1.83 -0.66 -1.55; Mo -1.23 1.51 -1.55; Bi 1.56 2.20 0.08; Mo 0.08 0.11 -3.73; Mo -3.61 -1.35 -1.61; Mo -0.07 -3.85 -1.61"}, "saddle of the hop": {"energy_over_the_lowest_site_eV": 1.308, "nearest_neighbours_A": "1 Mo at 2.17", "height_over_the_clean_slab's_outermost_atom_A": 0.85, "most_displaced_atom_of_the_slab": "Bi, by 1.15 Å, with its neighbours 1 Ru at 2.60, 1 Mo at 2.74, 1 Mo at 2.98, 1 Mo at 3.14 Å", "adatom's_Bader_charge_e": -0.4, "adatom's_Hirshfeld_moment_muB": 0.0, "change_in_the_work_function_eV": -0.02, "adatom's_rough_share_of_the_motion_along_the_path": 0.91, "atoms_around_the_adatom_A": "Ru 0.00 0.00 0.00; Mo -1.08 -0.02 -1.88; Bi 2.56 0.41 -0.08; Mo 0.00 -2.45 -1.78; Mo 0.88 2.44 -1.78; Mo -1.84 2.54 -1.80; Bi -3.63 0.00 -0.50; Mo 2.67 -2.30 -1.81; Mo -2.74 -2.45 -1.87; Mo 0.02 1.31 -3.95; Mo 0.86 -1.23 -3.90"}, "saddle of the exchange": {"energy_over_the_lowest_site_eV": 0.184, "nearest_neighbours_A": "2 Mo at 2.40, 1 Mo at 2.45, 1 Bi at 2.67", "height_over_the_clean_slab's_outermost_atom_A": 0.32, "most_displaced_atom_of_the_slab": "Bi, by 1.53 Å, with its neighbours 1 Ru at 2.67, 1 Mo at 2.85, 2 Mo at 2.94 Å", "adatom's_Bader_charge_e": -0.62, "adatom's_Hirshfeld_moment_muB": 0.0, "change_in_the_work_function_eV": 0.11, "adatom's_rough_share_of_the_motion_along_the_path": 0.58, "atoms_around_the_adatom_A": "Ru 0.00 0.00 0.00; Mo -1.63 1.21 -1.28; Mo 1.69 -1.14 -1.28; Mo -1.22 -1.72 -1.25; Bi 1.50 2.11 0.65; Mo -0.11 -0.15 -3.35; Mo 3.46 1.10 -1.30; Mo -0.11 3.63 -1.30"}, "end of the exchange": {"energy_over_the_lowest_site_eV": -1.912, "nearest_neighbours_A": "1 Mo at 2.55, 1 Mo at 2.61, 2 Mo at 2.64, 1 Bi at 2.69, 2 Mo at 2.79, 2 Mo at 2.94, 1 Mo at 3.02", "height_over_the_clean_slab's_outermost_atom_A": -1.11, "most_displaced_atom_of_the_slab": "Bi, by 1.75 Å, with its neighbours 1 Ru at 2.69, 1 Mo at 2.88, 2 Mo at 3.08 Å", "adatom's_Bader_charge_e": -0.85, "adatom's_Hirshfeld_moment_muB": 0.0, "change_in_the_work_function_eV": 0.06, "atoms_around_the_adatom_A": "Ru 0.00 0.00 0.00; Mo -0.89 -1.25 -2.03; Mo 0.98 1.38 -1.99; Mo 0.96 -2.45 0.15; Mo -2.63 0.08 0.15; Bi 0.77 1.08 2.34; Mo -0.82 2.66 0.22; Mo 2.78 0.12 0.22; Mo 1.83 -1.19 -1.97; Mo -1.74 1.33 -1.97; Mo -1.74 -2.46 0.10; Mo 1.85 2.61 0.16; Mo 0.05 0.07 -4.20"}}, "clean_surface": {"work_function_eV": {"r²SCAN+rVV10": 4.2, "PBEsol": 4.16, "RPBE": 3.94}}, "free_atom": {"moment_muB": {"r²SCAN+rVV10": 4.0, "PBEsol": 4.0, "RPBE": 4.0}}, "notes_on_the_results": {"doubts": ["r²SCAN+rVV10 converged on a lower minimum than the one given, which the search's last paths don't include, so it may have missed a lower site.", "The search met a structure in which the atom has gone beneath the surface, or displaced or reacted with its atoms, and which is 1.91 eV lower in r²SCAN+rVV10. So any barriers are those of a metastable adatom. In r²SCAN+rVV10 that structure is the exchange's end.", "In r²SCAN+rVV10 a path between sites that is lower than the hop leads down into a rearranged structure, on the corrected potential. It wasn't counted as a hop, so the atom may well sink or react before it hops, and no rates are given.", "At the lowest site one of the slab's atoms has moved by 1.2 Å, so the adatom is partly embedded or the surface has buckled under it."]}, "run_times": ["r²SCAN+rVV10 relaxation of a bulk metal in the DFT code (1 atoms): 9 s on 8 vCPUs (AMD EPYC).", "r²SCAN+rVV10 relaxation of a clean slab (64 atoms): 421 s on 16 vCPUs (AMD EPYC).", "search for sites and paths on the learned potential PET-MAD-S v1.6.0 (65 atoms): 334 s on 8 vCPUs (AMD EPYC).", "r²SCAN+rVV10 single points that steer the search in the DFT code, 10 runs (65 atoms): 181 to 775 s each on 16 vCPUs (AMD EPYC, AMD EPYC 9755, Intel Xeon, Intel Xeon Platinum 8375C).", "search for sites and paths on the learned potential PET-MAD-S v1.6.0, corrected to the DFT points so far, 8 runs (65 atoms): 464 to 1,269 s each on 8 vCPUs (AMD EPYC, Intel Xeon).", "r²SCAN+rVV10 points that settle a minimum, and its search for lower states, in the DFT code, 2 runs (65 atoms): 456 to 718 s each on 16 vCPUs (AMD EPYC, AMD EPYC 9R45).", "r²SCAN+rVV10 points that settle a saddle, and its search for lower states, in the DFT code, 6 runs (65 atoms): 1,018 to 2,254 s each on 16 vCPUs (AMD EPYC, AMD EPYC 9755, Intel Xeon 6975P-C).", "r²SCAN+rVV10 single point of a clean slab, with the search for lower states, in the DFT code (64 atoms): 525 s on 16 vCPUs (AMD EPYC).", "r²SCAN+rVV10 states of a free atom in the DFT code (1 atoms): 40 s on 8 vCPUs (AMD EPYC).", "r²SCAN+rVV10 single points for the adatom's vibrations in the DFT code, 2 runs (65 atoms): 279 to 432 s each on 16 vCPUs (AMD EPYC, AMD EPYC 9755).", "PBEsol relaxation of a bulk metal in the DFT code (1 atoms): 7 s on 8 vCPUs (AMD EPYC).", "PBEsol relaxation of a clean slab, 2 runs (64 atoms): 39 to 315 s each on 16 vCPUs (AMD EPYC).", "PBEsol single point of a clean slab, with the search for lower states, in the DFT code (64 atoms): 438 s on 16 vCPUs (Intel Xeon).", "PBEsol states of a free atom in the DFT code (1 atoms): 14 s on 8 vCPUs (AMD EPYC).", "PBEsol points that settle a minimum, and its search for lower states, in the DFT code (65 atoms): 467 s on 16 vCPUs (Intel Xeon).", "PBEsol points that settle a saddle, and its search for lower states, in the DFT code, 2 runs (65 atoms): 663 to 1,069 s each on 16 vCPUs (AMD EPYC, Intel Xeon Platinum 8488C).", "RPBE relaxation of a bulk metal in the DFT code (1 atoms): 7 s on 8 vCPUs (AMD EPYC).", "RPBE relaxation of a clean slab, 2 runs (64 atoms): 39 to 368 s each on 16 vCPUs (AMD EPYC, Intel Xeon).", "RPBE single point of a clean slab, with the search for lower states, in the DFT code (64 atoms): 278 s on 16 vCPUs (AMD EPYC).", "RPBE states of a free atom in the DFT code (1 atoms): 16 s on 8 vCPUs (AMD EPYC).", "RPBE points that settle a minimum, and its search for lower states, in the DFT code (65 atoms): 1,050 s on 16 vCPUs (Intel Xeon).", "RPBE points that settle a saddle, and its search for lower states, in the DFT code, 2 runs (65 atoms): 535 to 793 s each on 16 vCPUs (AMD EPYC, Intel Xeon 6975P-C).", "r²SCAN+rVV10 points that settle a minimum, and its search for lower states, in the DFT code (65 atoms): 59 s on one H100."]}